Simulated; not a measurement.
{"formula": "Pd2Ag3Au4", "space_group": "C2/m", "property": "optical response and colour of a metal", "method": {"name": "r²SCAN", "program": "dft", "known_error": "In our tests on 21 metals, its reflectance near 633 nm missed the measured one by 4 percentage points in the median, but by 19 to 28 in copper, TiN and AuAl₂, and in an earlier test by 38 in VN."}, "notes": ["The spectrum is that of independent particles, without local fields or spin–orbit coupling. The free electrons' damping isn't calculated, but taken as 0.1 eV. The transitions between bands are smeared by 0.1 eV, and their lifetimes, which would smooth peaks and dips, are left out.", "A reflectance is a flat surface's at normal incidence, and the colour is that of its mirror reflection in daylight. They and ε are means over polarisations. The film is free-standing and has that mean ε, and the sunlight is AM1.5G. The sphere is far smaller than the wavelength, and a value for a range is a mean over photon energy.", "r²SCAN puts the filled d bands of Ag and Au too high, so any transitions from them begin too low, in a true metal by some tenths of an eV.", "The lowest plasmon is taken as the first energy at which ε₁ rises through zero with an ε₂ under 2, or under 5 if that zero is sharp."], "values": {"unscreened_plasma_energy_of_free_electrons_eV": 6.02, "least_unscreened_plasma_energy_over_polarisations_eV": 5.77, "polarisation_of_plasmon_and_onset": "none, as they are those of the mean ε", "lowest_plasmon_eV": null, "interband_onset_eV": null, "reflectance_percent": {"450 nm": 53, "550 nm": 59, "633 nm": 63, "650 nm": 64}, "permittivity_at_633_nm": {"ε1": -8.7, "ε2": 13}, "interband_ε2": {"0.5 eV": 89, "0.75 eV": 42, "1 eV": 18, "1.25 eV": 14, "1.5 eV": 14, "2 eV": 12, "3 eV": 8.5, "5 eV": 4.7}, "plasmonic_quality_−ε1/ε2_at_633_nm": 0.67, "colour_CIELAB": {"L*": 81, "a*": 1, "b*": 6, "C*": 6}, "sunlight_absorbed_by_an_opaque_piece_percent": 30, "daylight_through_a_10_nm_film_percent": 34, "width_of_hyperbolic_range_eV": 0.0, "absorption_of_a_small_sphere_in_water_um2_per_um3": {"400 to 700 nm": 24, "700 to 1350 nm": 4.7}, "mean_interband_ε2_from_800_to_2500_nm": 30}, "structure": {"cell": {"a": 12.276, "b": 4.128, "c": 6.301, "beta": 108.69}, "sites": [["Pd", "4i", 0.3343, 0, 0.999], ["Ag", "2a", 0, 0, 0], ["Ag", "4i", 0.1132, 0, 0.6718], ["Au", "4i", 0.2232, 0, 0.3256], ["Au", "4i", 0.445, 0, 0.6689]], "relaxed_in": "r²SCAN", "starting_structure": "a calculated one from the Alexandria database"}, "ground_state": {"method": "r²SCAN", "program": "dft", "energy_above_hull_meV_per_atom": 10, "magnetic_order": "none"}, "notes_on_the_results": {"notes": ["The free electrons' plasma energy is 6.02 eV (6.4 at 51° from c, 5.9 at 33° from a and 5.8 along b). The mean ε₁ first rises through zero at 6.07 eV, but with an ε₂ of 3.7 that is too damped to count as a plasmon. With such a loss a zero counts only if its width is under a fifth of its energy, and this one's width is more than that energy. The mean ε has no plasmon up to 24 eV.", "The mean ε₂ of the transitions between bands is already over 1 at 0.3 eV, the lowest energy that is looked at, so no onset is given.", "At 633 nm, depending on the polarisation, the reflectance runs from 62 to 65%, a contrast of 3 points.", "The absorption of a small sphere of it in water has no strong, clear peak between 0.5 and 5 eV, but rises to 88 μm² per μm³ by 5 eV. The sphere's plasmon needs ε₁ near −3.5 and a small ε₂.", "From 5.98 eV to 6.11 eV, ε₁ is negative for one polarisation and positive for another. But to count as hyperbolic it has to be larger in size than ε₂ in both, and no such range is 0.05 eV wide. Within that stretch it comes nearest at 6.07 eV, where ε is −0.04 + 3.8i along b and 0.04 + 3.7i at 22° from c.", "The remaining notes are on the crystal's structure and ground state.", "Another structure of this formula, one from Alexandria in space group C2/m too but with its atoms arranged differently, lies 8 meV per atom below the crystal."]}, "run_times": {"this_property": ["r²SCAN single point with independent-particle optics (9 atoms, 432 k-points, 143 bands, k·p interpolation between the k-points): 4.6 min on 4 vCPUs (Intel Xeon)."]}}